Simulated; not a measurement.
{"formula": "Rb2PuI4Cl2", "space_group": "C2/m", "property": "electric field gradients and quadrupole couplings", "method": {"name": "r²SCAN+U (U = 1 eV on Pu)", "program": "dft", "known_error": "In our tests on 74 crystals, none a known magnet or with a U, 83 quadrupole couplings lay typically 10% from the measured ones, but small ones can be far off, and in four salts with nearly degenerate d orbitals Fe's Mössbauer splittings were mostly 1.6 to 3 times too large."}, "notes": ["The gradients are for atoms at rest. Vzz is the tensor's principal value of largest size. A coupling is the size of eQVzz/h, for the isotope's tabulated quadrupole moment Q (Stone, IAEA, INDC(NDS)-0833, 2021).", "Spin–orbit coupling is left out, which can move the gradients at and beside Pu and I. In our tests it moved some heavy elements' by next to nothing, and Bi's in Bi₂Se₃ by over half.", "The gradients are those of the magnetic state, whose order, uneven filling of the orbitals or slight distortion can give a site a gradient or an asymmetry that the structure's symmetry forbids. Where it makes a site's atoms differ, the largest is given. An NQR line leaves out the hyperfine field of that order, which would split it.", "The remaining notes are on the crystal's structure and ground state.", "r²SCAN+U can choose the wrong magnetic order, or give one to a crystal that really has none."], "caution": "The crystal's structure or ground state is in some doubt; see the notes after the results.", "values": {"sites": {"Rb": {"Vzz_1e21_V_per_m2": -1.23, "asymmetry": 0.54, "isotope": "87Rb", "quadrupole_coupling_size_MHz": 3.98, "highest_NQR_line_MHz": 2.09}, "Pu": {"Vzz_1e21_V_per_m2": null}, "I": {"Vzz_1e21_V_per_m2": 19.1, "asymmetry": 0.39, "isotope": "127I", "quadrupole_coupling_size_MHz": 318, "highest_NQR_line_MHz": 92.6}, "Cl": {"Vzz_1e21_V_per_m2": 4.95, "asymmetry": 0.29, "Vzz_axis": "towards a neighbouring Pu", "isotope": "35Cl", "quadrupole_coupling_size_MHz": 9.78, "highest_NQR_line_MHz": 4.96}}}, "structure": {"cell": {"a": 13.287, "b": 8.257, "c": 6.798, "beta": 100.33}, "sites": [["Rb", "4i", 0.3389, 0, 0.7081], ["Pu", "2a", 0, 0, 0], ["I", "8j", 0.1025, 0.2561, 0.7897], ["Cl", "4i", 0.1513, 0, 0.2984]], "relaxed_in": "r²SCAN+U (U = 1 eV on Pu)", "starting_structure": "a calculated one from the Alexandria database"}, "ground_state": {"method": "r²SCAN+U", "program": "dft", "energy_above_hull_meV_per_atom": 69, "magnetic_order": "antiferromagnetic"}, "notes_on_the_results": {"notes": ["In 10²¹ V/m², Vzz comes out as −34.4 (asymmetry 0.47) at Pu. That isn't given as a value, since the f shell may be partly filled, and this calculation can't be relied on for which of its orbitals are filled.", "By Löwdin's projections, Cl's p orbital along the axis of Vzz holds 1.76 electrons, and the two across it 1.84 each on average. These counts move charge from anions to cations, so they compare only between sites with like neighbours, and to about 0.03 electron. In our tests an imbalance of under 0.2 electron followed the gradient poorly.", "The remaining notes are on the crystal's structure and ground state.", "The ground state's moments on plutonium are the spins alone, without the orbital moments that spin–orbit coupling brings. The real moments on plutonium, and their order, may be quite different, or they may vanish.", "The electrons with a U may settle in several states, and this is the lowest that a search found in this cell."]}, "run_times": {"this_property": ["r²SCAN+U single point with electric field gradients (18 atoms, 72 k-points, spin-polarised): 2.1 min on 16 vCPUs (Intel Xeon).", "r²SCAN+U single point (18 atoms, 72 k-points, spin-polarised): 3.2 min on 16 vCPUs (Intel Xeon).", "Together these used 85 vCPU-minutes."]}}